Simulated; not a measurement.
{"formula": "Na5P3O10·6H2O", "space_group": "P-1", "property": "band gap", "method": {"name": "HSE06, without phonons or spin–orbit coupling, but for the values that name the coupling", "program": "dft"}, "structure": {"cell": {"a": 7.454, "b": 9.651, "c": 10.207, "alpha": 90.9, "beta": 94.19, "gamma": 92.61}, "sites": [["Na", "2i", 0.0519, 0.0885, 0.3636], ["Na", "2i", 0.0892, 0.4345, 0.3794], ["Na", "2i", 0.2301, 0.7403, 0.8424], ["Na", "2i", 0.4152, 0.4405, 0.6404], ["Na", "2i", 0.4261, 0.0484, 0.6479], ["H", "2i", 0.0624, 0.4896, 0.8836], ["H", "2i", 0.0904, 0.9889, 0.9036], ["H", "2i", 0.0856, 0.1023, 0.0867], ["H", "2i", 0.0952, 0.4176, 0.0895], ["H", "2i", 0.1694, 0.7454, 0.1231], ["H", "2i", 0.3389, 0.2695, 0.2491], ["H", "2i", 0.3764, 0.7353, 0.1251], ["H", "2i", 0.3916, 0.9941, 0.8993], ["H", "2i", 0.3874, 0.2217, 0.3899], ["H", "2i", 0.3847, 0.5073, 0.8914], ["H", "2i", 0.4397, 0.0923, 0.0996], ["H", "2i", 0.4313, 0.4147, 0.0975], ["P", "2i", 0.047, 0.232, 0.6466], ["P", "2i", 0.2601, 0.2463, 0.891], ["P", "2i", 0.2832, 0.7371, 0.5058], ["O", "2i", 0.0161, 0.9142, 0.859], ["O", "2i", 0.0087, 0.4369, 0.1543], ["O", "2i", 0.0653, 0.2277, 0.8045], ["O", "2i", 0.1054, 0.3733, 0.6033], ["O", "2i", 0.1321, 0.1083, 0.5907], ["O", "2i", 0.1581, 0.7443, 0.6158], ["O", "2i", 0.1663, 0.7939, 0.3728], ["O", "2i", 0.2495, 0.382, 0.9681], ["O", "2i", 0.26, 0.12, 0.9793], ["O", "2i", 0.2655, 0.7274, 0.0678], ["O", "2i", 0.2851, 0.2522, 0.3306], ["O", "2i", 0.3324, 0.592, 0.4693], ["O", "2i", 0.4021, 0.2487, 0.7931], ["O", "2i", 0.443, 0.8414, 0.52], ["O", "2i", 0.4521, 0.9285, 0.8453], ["O", "2i", 0.4601, 0.572, 0.8429]], "relaxed_in": "r²SCAN+rVV10", "starting_structure": "a calculated one from the Materials Project"}, "values": {"band_gap_eV": 6.45, "gap_type": "direct", "valence_top_at": "Γ", "conduction_bottom_at": "Γ", "least_direct_gap_eV": 6.45, "band_gap_with_spin_orbit_eV": 6.45}, "ground_state": {"method": "r²SCAN+rVV10", "program": "dft", "energy_above_hull_meV_per_atom": 13, "band_gap_eV": 5.16, "magnetic_order": "none"}, "notes_on_the_results": {"notes": ["Spin–orbit coupling doesn't change the gap in r²SCAN on this structure, and so is taken not to change HSE06's."], "on_the_method": {"known_error": "In our tests on 19 crystals other than halides to which it gave over 6 eV, HSE06 missed the measured gap, mostly an edge of absorption, by 0.65 eV on average, and was usually too narrow."}}, "run_times": {"this_property": ["HSE06 single point with band energies (72 atoms, 8 k-points, bands at 5 k-points): 42 s on 32 vCPUs (AMD EPYC).", "r²SCAN single point, 2 runs (72 atoms): 9 s (12 k-points) and 28 s (60 k-points) on 16 vCPUs (AMD EPYC).", "r²SCAN single point with band energies, 2 runs (72 atoms, 12 k-points): 20 s (bands at 22 k-points) and 44 s (bands at 83 k-points) on 16 vCPUs (AMD EPYC).", "r²SCAN+SOC single point with band energies (72 atoms, 12 k-points, with a search for the band edges over many further k-points): 50 s on 16 vCPUs (AMD EPYC).", "Together these used 63 vCPU-minutes.", "Of these, the runs added for a study of the band edges with spin–orbit coupling (methods run: r²SCAN, r²SCAN+SOC) used 40 vCPU-minutes.", "A calculation may also rest on runs that weren't added for it."]}}